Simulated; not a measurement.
{"formula": "SrWF6", "space_group": "P-1", "property": "magnetic ground state among collinear orders", "method": {"name": "r²SCAN+U (U = 3 eV on W)", "program": "dft", "known_error": "On oxides and halides with a U in our tests, it told rightly whether a magnet has a net moment or is an antiferromagnet in 158 of 184, missed measured ordered moments by 0.3 μB on average, and gave an order to 10 of 11 that really have none. Its competing phases and elements may have used one too. Put on one zero, their energies agreed within 0.13 meV per atom in nine of ten, but about one magnetic run in fifty ended in another state."}, "notes": ["The moments are spins alone, and a site's is that within a sphere whose radius is about 0.4 of its atom's shortest bond. That holds only a third to three quarters of a 4d or 5d ion's spin.", "A label such as F3 counts that element's sites, in the structure's order.", "The values with spin–orbit coupling rest on a further run, with no atom moved and the spins started along c. All the others leave it out.", "The gap in r²SCAN+U may be too narrow, but a U on Mo or W can also open a gap in a crystal that is really a metal.", "The magnetic orders were compared without spin–orbit coupling, which is strong on W, and can change which is lowest."], "caution": "Some of these results are doubtful; see the notes after them.", "values": {"magnetic_order": "antiferromagnetic", "kind_of_order_is_decided_in_this_method": true, "net_moment_μB_per_formula_unit": 0.0, "site_moments_μB": {"W": [0.92, -0.92], "F3": [0.03, -0.03]}, "with_spin_orbit": {"sizes_of_spin_moments_μB": {"W": 0.9}}, "without_it_on_the_same_k_points": {"sizes_of_spin_moments_μB": {"W": 0.92}}, "list_of_orders": [{"order": "the ground state's order (spins opposed in all of the W–W pairs at 4.49 Å, none at 5.44 Å and none at 5.62 Å)", "energy_meV_per_magnetic_atom": -1.1}, {"order": "spins opposed in all of the W–W pairs at 4.49 Å, all at 5.44 Å and all at 5.62 Å", "energy_meV_per_magnetic_atom": -1.0}, {"order": "spins opposed in all of the W–W pairs at 4.49 Å, all at 5.44 Å and none at 5.62 Å", "energy_meV_per_magnetic_atom": -1.0}, {"order": "spins opposed in all of the W–W pairs at 4.49 Å, none at 5.44 Å and all at 5.62 Å", "energy_meV_per_magnetic_atom": -1.0}, {"order": "parallel spins", "energy_meV_per_magnetic_atom": 0}]}, "structure": {"cell": {"a": 4.486, "b": 5.616, "c": 5.442, "alpha": 74.09, "beta": 81.01, "gamma": 71.07}, "sites": [["Sr", "1a", 0, 0, 0], ["W", "1h", 0.5, 0.5, 0.5], ["F", "2i", 0.2078, 0.7583, 0.671], ["F", "2i", 0.182, 0.5472, 0.2699], ["F", "2i", 0.4534, 0.1815, 0.7776]], "relaxed_in": "r²SCAN+U (U = 3 eV on W)", "starting_structure": "a calculated one from the Alexandria database"}, "ground_state": {"method": "r²SCAN+U", "program": "dft", "energy_above_hull_meV_per_atom": 0}, "notes_on_the_results": {"notes": ["By their coarse meshes of k-points, the list's energies can be several meV off.", "The crystal's relaxation moved far from the starting structure.", "Spins are opposed in all of the W–W pairs at 4.49 Å and in none at 5.44 Å. The spins form alternating (100) layers, 4.2 Å apart.", "This is the lowest state found from 13 collinear starts. The list's distances and energies, per W, are from rougher runs with fewer k-points, on the structure relaxed from parallel spins. With the full k-points, and relaxed only where that promised a gain, this state lies 1.1 meV per W below parallel spins. Relaxing this order promised next to no gain, so its structure is the one to which the parallel start relaxed. The list leaves out further states, from 0.0 up.", "The electrons with a U may settle in several states, and this is the lowest that a search found in this cell."]}}